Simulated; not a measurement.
{"formula": "LuSeBr", "space_group": "Pmmn", "property": "orbital make-up of the electronic states", "method": {"name": "r²SCAN+rVV10, with Löwdin's projections of the states", "program": "our DFT code", "known_error": "In our tests on 61 crystals, our DFT code and VASP agreed within 0.05 eV on a centre and 1 point on a share nine times in ten, but another choice of orbitals often changes a share by 10 to 60% of itself, and typically moves a centre by 0.1 eV, or by 0.3 for an early metal's d and 0.7 for a metal's p."}, "notes": ["Our DFT code projects the states on free atoms' orbitals, made orthogonal by Löwdin's method, and our own script averages over energy, so counts and shares are approximate.", "A shell's centre is the mean energy of the middle 80% of its filled states, over all its element's atoms, and its marks are the means around their 10% and 90% points. Its count includes its share of the bonds, so a formally empty shell has one too.", "Energies are from the valence-band top, and states are counted down to −12 eV, or −17 for Lu 5d, Se 4p and Br 4p. A shell may have gaps between its marks, so its centre is a mean and needn't be a level. Weight in a distant band can pull a mark far out, and the centre too.", "The shares of the highest filled and the lowest empty state are means over any states that are degenerate with them. Those within 0.3 eV can differ, since a flatter band nearby can outweigh that state.", "The rest of the states lies in shells that aren't named, such as most elements' outer s, or in no orbital, as between the atoms. Most metals' empty p shells aren't projected on, so their neighbours' counts and shares take in part of that weight.", "The d shell of Lu is wide enough to take in part of the neighbours' states, so its weight in the filled states can be too high.", "r²SCAN puts Lu's filled 4f levels too high, so their centre is too shallow.", "These states are calculated without spin–orbit coupling, which would split Br 4p, Lu 4f and Se 4p.", "The remaining notes are on the crystal's structure and ground state.", "The gap in r²SCAN+rVV10 is typically 20 to 30% too narrow, by our tests."], "caution": "The crystal's structure or ground state is in some doubt; see the notes after the results.", "structure": {"origin_choice": 2, "cell": {"a": 3.986, "b": 5.524, "c": 7.901}, "sites": [["Lu", "2a", 0.25, 0.25, 0.1399], ["Se", "2b", 0.25, 0.75, 0.109], ["Br", "2b", 0.25, 0.75, 0.6207]], "relaxed_in": "r²SCAN+rVV10", "starting_structure": "a calculated one, made by putting other elements into a structure from the Materials Project or the Crystallography Open Database and relaxing it with the learned potential PET-OMat"}, "values": {"filled_shells": {"Lu 5d": {"electrons_per_atom": 1.8, "centre_eV": null, "lower_mark_eV": null, "upper_mark_eV": -1.2}, "Lu 4f": {"electrons_per_atom": 14.0, "centre_eV": -4.19, "lower_mark_eV": -4.2, "upper_mark_eV": -4.1}, "Se 4p": {"electrons_per_atom": 4.7, "centre_eV": -1.81, "lower_mark_eV": -3.6, "upper_mark_eV": -0.6}, "Br 4p": {"electrons_per_atom": 5.3, "centre_eV": -2.45, "lower_mark_eV": -3.6, "upper_mark_eV": -1.2}}, "shares_within_0.3_eV_of_the_valence_band_top_percent": {"Se 4p": 76, "Br 4p": 14, "Lu 5d": 7, "Lu 4f": 2, "the rest": 1}, "shares_within_0.3_eV_of_the_conduction_band_bottom_percent": {"Lu 5d": 80, "Se 4p": 7, "Br 4p": 5, "the rest": 7}, "shares_of_the_highest_filled_state_percent": {"Se 4p": 78, "Br 4p": 14, "Lu 5d": 6, "Lu 4f": 2, "the rest": 1}, "shares_of_the_lowest_empty_state_percent": {"Lu 5d": 77, "Se 4p": 7, "Br 4p": 2, "the rest": 14}}, "ground_state": {"method": "r²SCAN+rVV10", "program": "our DFT code", "energy_above_hull_meV_per_atom": 0, "magnetic_order": "none"}, "notes_on_the_results": {"notes": ["Part of Lu 5d lies far down, among the s bands, which pull its lower mark down to −12.6 eV, and can pull its centre too, which comes out at −3.58 eV, so neither is given as a value.", "The remaining notes are on the crystal's structure and ground state.", "The crystal's relaxation moved far from the starting structure."]}, "run_times": {"this_property": ["Our DFT code, r²SCAN+rVV10 single point with density of states (6 atoms, 140 k-points, 980-point k-mesh for the density of states): 28 s on 16 vCPUs (Intel Xeon)."]}}